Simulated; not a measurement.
{"material": "amorphous Al₈₁Ta₇Hf₆La₆ oxide", "nominal_atomic_percent": {"Al": 31.15, "Hf": 2.31, "La": 2.31, "O": 61.54, "Ta": 2.69}, "how_its_cells_were_made": "The learned potential PET-MAD-S 1.6 cooled 6 melts of about 100 atoms (starting temperature 3000 to 3500 K) at 66 to 77 K/ps, with its pressure corrected to DFT's, to 45% of their starting temperature, and then to 300 K in a few ps. VASP, in r²SCAN+rVV10 without spin, then relaxed each glass's atoms and volume at 0 K. Springs kept the hot anions from pairing. So fast a quench leaves more disorder than a real glass has, and the composition may really crystallise or unmix.", "cell": "Number 4 of 6. One cell's values scatter about the glass's.", "atoms_in_the_cell": {"Al": 31, "Hf": 2, "La": 2, "O": 61, "Ta": 3}, "structure": {"method": "A learned potential's quench, last relaxed in r²SCAN+rVV10 by our DFT code.", "cubic_cell_side_angstrom": 10.445, "positions_angstrom": {"Al": [[0.7, 9.24, 7.16], [3.96, 3.52, 9.53], [2.68, 2.28, 1.8], [7.13, 3.04, 9.38], [7.48, 6.6, 3.77], [3.86, 10.2, 2.31], [1.28, 6.74, 3.58], [8.78, 5.76, 1.47], [5.27, 1.29, 4.67], [5.23, 4.79, 5.42], [4.32, 7.3, 0.52], [1.11, 4.3, 0.77], [9.63, 2.43, 1.18], [6.01, 1.73, 1.34], [6.93, 9.99, 3.17], [10.1, 1.18, 8.71], [3.61, 8.64, 6.78], [7.22, 7.11, 9.78], [4.67, 6.16, 8.13], [5.94, 4.73, 1.13], [2.89, 3.04, 4.81], [8.31, 2.7, 6.85], [9.78, 6.81, 6.0], [9.64, 8.8, 2.73], [1.65, 9.65, 4.43], [3.15, 5.23, 2.53], [7.67, 5.56, 7.09], [9.57, 5.12, 9.17], [9.41, 0.87, 3.84], [0.75, 0.01, 1.03], [0.36, 1.7, 6.08]], "Hf": [[4.71, 7.95, 3.83], [7.53, 3.28, 3.92]], "La": [[7.41, 8.99, 6.52], [1.82, 5.07, 7.06]], "O": [[3.59, 4.9, 8.62], [9.03, 1.7, 5.53], [3.01, 3.58, 3.09], [2.28, 0.46, 1.65], [2.04, 9.04, 6.04], [2.84, 3.54, 0.45], [5.69, 3.17, 4.85], [5.84, 1.2, 10.0], [9.75, 5.74, 7.44], [7.55, 7.13, 8.05], [3.8, 9.91, 7.97], [5.22, 10.11, 3.61], [0.93, 8.23, 8.56], [5.83, 5.42, 6.99], [5.01, 8.38, 5.74], [5.37, 6.99, 9.57], [8.54, 9.69, 3.97], [4.51, 5.72, 1.48], [7.95, 4.13, 5.9], [1.39, 3.05, 5.76], [2.68, 7.2, 0.01], [8.87, 10.38, 8.75], [0.45, 8.7, 0.86], [0.65, 8.39, 3.62], [7.0, 0.24, 1.53], [5.75, 5.97, 4.19], [9.39, 6.6, 10.25], [9.91, 0.07, 2.21], [9.84, 2.65, 7.79], [8.17, 2.07, 0.05], [3.94, 2.21, 8.4], [9.62, 4.26, 0.66], [3.52, 1.45, 4.72], [3.05, 9.23, 3.57], [0.2, 1.23, 10.34], [3.06, 6.58, 3.65], [0.68, 0.52, 7.42], [0.9, 2.79, 1.71], [9.05, 2.36, 2.89], [5.71, 0.59, 6.27], [7.17, 5.88, 0.69], [9.78, 8.52, 6.39], [0.64, 6.13, 5.08], [4.5, 8.65, 1.58], [6.69, 8.14, 3.32], [8.07, 5.05, 3.03], [3.37, 7.04, 7.36], [8.09, 6.72, 5.48], [0.6, 0.6, 4.62], [7.61, 8.62, 0.15], [6.93, 1.29, 3.87], [5.64, 3.78, 10.09], [3.53, 4.49, 5.6], [4.37, 1.48, 1.86], [6.36, 9.74, 8.55], [1.4, 5.66, 1.99], [9.01, 7.18, 2.55], [6.4, 3.31, 2.06], [6.99, 2.14, 7.88], [7.97, 4.48, 8.71], [0.93, 5.21, 9.59]], "Ta": [[5.1, 0.79, 8.03], [0.89, 7.31, 10.11], [7.44, 10.35, 10.01]]}}, "density": {"method": "The volume that VASP's r²SCAN+rVV10 gave after the learned potential's quench.", "known_error": "It was 4% from the measured density (root mean square) in 45 oxide glasses and dense films.", "g_per_cm3": 4.36}, "thermal_conductivity": {"method": "Calculated by the harmonic theory of Allen and Feldman, in r²SCAN+rVV10 without spin, by our plane-wave PAW DFT code. That relaxed the cell's atoms again at its volume, to 0.003 eV/Å, and found its force constants by perturbation theory, at 500 eV and Γ. They were interpolated to 4×4×4 wavevectors, with the long-ranged forces of the Born charges. A mode's diffusivity sums its couplings to the others by the heat flux, and we gave that sum's delta function a Gaussian's standard deviation of 1.4 meV, which is four spacings of the lower half of the modes. The modes have Bose–Einstein statistics, and the structure is frozen at every temperature. Anharmonicity, the long free paths of sound waves, any electrons' heat and a film's interfaces are left out.", "known_error": "It usually reads low, and it failed its check on films. For about 55 bulk oxide glasses at room temperature, it gave a median 0.8 of the measured value, and 0.65 to 1.1 for eight in ten. About a quarter of those were measured as diffusivities, which we multiplied by our own heat capacities. For 19 oxide and nitride films the median was 0.8 too, but that range was 0.5 to 1.6, and it predicted the changes between one laboratory's films no better than assuming none. In–Zn and In–Ga–Zn oxides read 0.45 to 0.75, and no oxide of Hf or Zr could be checked. Other temperatures are nearly unchecked, and the cold values can be much lower still, as Si₃N₄'s was at 100 K.", "at_300_k_w_per_m_k": 1.13, "along_x_y_and_z_at_300_k_w_per_m_k": [1.15, 1.12, 1.13], "by_temperature_w_per_m_k": {"100 K": 0.45, "150 K": 0.699, "200 K": 0.888, "250 K": 1.03, "300 K": 1.13, "400 K": 1.27, "500 K": 1.35, "600 K": 1.39}}, "dielectric_response": {"method": "Perturbation theory in r²SCAN+rVV10 by our DFT code, on a shifted 2×2×2 mesh, with the ions' part from the harmonic modes at Γ. One soft mode can dominate that part in a cell.", "known_error": "These weren't themselves checked against measurements. In 356 oxide cells both constants were a median 2% above those of a method in VASP, whose static constant erred by about 25% against measured oxides. That one was 1.6 to 1.8 times too high for five of nine films with much La or Zr, and only 0.4 to 0.6 of the four highest measured constants, those of Nb₂O₅, SrTa₂O₆, LaLuO₃ and a bismuth borate.", "electronic_dielectric_constant": 3.11, "static_dielectric_constant": 14.7, "mean_born_charges_e": {"Al": 2.85, "Hf": 4.55, "La": 4.0, "O": -1.96, "Ta": 4.79}}, "run_times": ["r²SCAN+rVV10 relaxation, perturbation theory with a field and Allen–Feldman sums in our DFT code (99 atoms): 361 s on 16 vCPUs (AMD EPYC)."]}